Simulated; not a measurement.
{"formula": "LiY3Tl4", "space_group": "R-3m", "property": "orbital make-up of the electronic states", "method": {"name": "r²SCAN, with Löwdin's projections of the states", "program": "our DFT code", "known_error": "In our tests on 61 crystals, our DFT code and VASP agreed within 0.05 eV on a centre and 1 point on a share nine times in ten, but another choice of orbitals often changes a share by 10 to 60% of itself, and typically moves a centre by 0.1 eV, or by 0.3 for an early metal's d and 0.7 for a metal's p."}, "notes": ["Our DFT code projects the states on free atoms' orbitals, made orthogonal by Löwdin's method, and our own script averages over energy, so counts and shares are approximate.", "A shell's centre is the mean energy of the middle 80% of its filled states, over all its element's atoms, and its marks are the means around their 10% and 90% points. Its count includes its share of the bonds, so a formally empty shell has one too.", "Energies are from the Fermi level, and states are counted down to −17 eV. A shell may have gaps between its marks, so its centre is a mean and needn't be a level. Weight in a distant band can pull a mark far out, and the centre too.", "Densities of states are of both spins, and are converged to about 5%, except beside narrow peaks and in dips. Those at the Fermi level are averaged over about 0.1 eV, so beside a steep edge they take in its tail.", "The rest of the states lies in shells that aren't named, such as most elements' outer s, or in no orbital, as between the atoms. Most metals' empty p shells aren't projected on, so their neighbours' counts and shares take in part of that weight.", "The d shell of Y is wide enough to take in part of the neighbours' states, so its weight in the filled states and at the Fermi level can be too high.", "These states are calculated without spin–orbit coupling, which would split Tl 6p."], "structure": {"cell": {"a": 5.213, "c": 26.364}, "sites": [["Li", "3a", 0, 0, 0], ["Y", "3b", 0, 0, 0.5], ["Y", "6c", 0, 0, 0.2557], ["Tl", "6c", 0, 0, 0.1234], ["Tl", "6c", 0, 0, 0.3738]], "relaxed_in": "r²SCAN", "starting_structure": "a calculated one from the Alexandria database"}, "values": {"filled_shells": {"Y 4d": {"electrons_per_atom": 2.1, "centre_eV": -2.21, "lower_mark_eV": -7.3, "upper_mark_eV": -0.3}, "Tl 6s": {"electrons_per_atom": 1.4, "centre_eV": -6.97, "lower_mark_eV": -8.3, "upper_mark_eV": -4.1}, "Tl 6p": {"electrons_per_atom": 2.2, "centre_eV": -2.05, "lower_mark_eV": -5.7, "upper_mark_eV": -0.6}}, "states_at_the_fermi_level_per_eV_per_atom": 0.4, "mean_states_per_eV_per_atom_in_ranges_from_the_fermi_level": {"−1.5 to 0 eV": 0.52, "−0.3 to 0 eV": 0.42, "0 to 0.3 eV": 0.45, "0 to 1.5 eV": 0.77}, "shares_at_the_fermi_level_percent": {"Y 4d": 52, "Tl 6p": 37, "Tl 6s": 6, "the rest": 5}, "states_at_the_fermi_level_per_eV_per_atom_of_its_element": {"Y 4d": 0.55, "Tl 6s": 0.048, "Tl 6p": 0.29}}, "ground_state": {"method": "r²SCAN", "program": "our DFT code", "energy_above_hull_meV_per_atom": 8, "magnetic_order": "none"}, "notes_on_the_results": {"notes": ["Within 1.5 eV of the Fermi level the density of states, per eV and atom and averaged over about 0.1 eV, is highest (1.15) at +0.95 eV. Within 1.5 eV of the Fermi level it is lowest (0.39) at −0.10 eV."]}, "run_times": {"this_property": ["Our DFT code, r²SCAN single point with density of states (8 atoms, 8×8×8 k-mesh, 15×15×15 k-mesh for the density of states): 39 s on 16 vCPUs (Intel Xeon)."]}}